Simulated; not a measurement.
{"formula": "La8RhIn2", "space_group": "C2/m", "property": "Bader charges", "method": {"name": "r²SCAN, with Bader's analysis of the density", "program": "our DFT code", "known_error": "In our tests on over 100 crystals, our DFT code's and VASP's mean charges of an element differed by 0.01 e in the median, and by about 0.3 e at most, in perchlorates, where our DFT code's match a calculation with all the electrons."}, "notes": ["Sites are numbered by element in the order of the structure's list, and are given only where an element's atoms differ by 0.05 e or more.", "A Bader charge is not an oxidation state: in a salt it's usually smaller, and in an alloy it also counts how the atoms share the space.", "Our own script averages the atoms' charges, and gives any maximum of the density on a bond between two like atoms of a non-metal or metalloid to those atoms.", "Electrons between the atoms, as in an electride, count as an atom's unless the density has a maximum there."], "structure": {"cell": {"a": 18.748, "b": 5.663, "c": 7.013, "beta": 110.61}, "sites": [["La", "4i", 0.0922, 0, 0.4006], ["La", "4i", 0.1474, 0, 0.9215], ["La", "4i", 0.2884, 0, 0.7591], ["La", "4i", 0.4969, 0, 0.2194], ["Rh", "2a", 0, 0, 0], ["In", "4i", 0.3242, 0, 0.3148]], "relaxed_in": "r²SCAN", "starting_structure": "a calculated one from the Alexandria database"}, "values": {"mean_charges_e": {"La": 0.71, "Rh": -2.13, "In": -1.76}, "charges_of_unlike_sites_e": {"La1": 0.65, "La2": 0.77, "La3": 0.74, "La4": 0.66}, "mean_basin_volumes_Å3": {"La": 29.5, "Rh": 31.9, "In": 40.1}}, "ground_state": {"method": "r²SCAN", "program": "our DFT code", "energy_above_hull_meV_per_atom": 26, "magnetic_order": "none"}, "run_times": {"this_property": ["Our DFT code, r²SCAN single point with Bader charges (11 atoms, 240 k-points): 19 s on 16 vCPUs (AMD EPYC)."]}}